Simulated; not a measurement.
{"formula": "Ba2CuAu6Ga", "space_group": "R-3m", "property": "electric field gradients and quadrupole couplings", "method": {"name": "r²SCAN", "program": "dft", "known_error": "These runs use's own PAW data, which differ from the ground state's."}, "notes": ["The gradients are for atoms at rest. Vzz is the tensor's principal value of largest size. A coupling is the size of eQVzz/h, for the isotope's tabulated quadrupole moment Q (Stone, IAEA, INDC(NDS)-0833, 2021).", "Spin–orbit coupling is left out, which can move the gradients at and beside Au. In our tests it moved some heavy elements' by next to nothing, and Bi's in Bi₂Se₃ by over half."], "caution": "Some of these results are doubtful; see the notes after them.", "values": {"sites": {"Ba": {"Vzz_1e21_V_per_m2": -2.1, "asymmetry": 0.0, "isotope": "137Ba", "quadrupole_coupling_size_MHz": 12.0, "highest_NQR_line_MHz": 6.0}, "Cu": {"Vzz_1e21_V_per_m2": -3.44, "asymmetry": 0.0, "isotope": "63Cu", "quadrupole_coupling_size_MHz": 18.3, "highest_NQR_line_MHz": 9.16}, "Au": {"Vzz_1e21_V_per_m2": -28.0, "asymmetry": 0.3, "Vzz_axis": "towards a neighbouring Ga", "isotope": "197Au", "quadrupole_coupling_size_MHz": 371, "highest_NQR_line_MHz": 188}, "Ga": {"Vzz_1e21_V_per_m2": 5.78, "asymmetry": 0.0, "isotope": "69Ga", "quadrupole_coupling_size_MHz": 23.9, "highest_NQR_line_MHz": 11.9}}}, "structure": {"cell": {"a": 6.858, "c": 17.715}, "sites": [["Ba", "6c", 0, 0, 0.2812], ["Cu", "3a", 0, 0, 0], ["Au", "18h", 0.1396, 0.8604, 0.1086], ["Ga", "3b", 0, 0, 0.5]], "relaxed_in": "r²SCAN", "starting_structure": "a calculated one from the Alexandria database"}, "ground_state": {"method": "r²SCAN", "program": "dft", "energy_above_hull_meV_per_atom": 47, "magnetic_order": "none"}, "notes_on_the_results": {"notes": ["By Löwdin's projections in the DFT code, Au's d orbitals hold 9.72 electrons, and dxy + dx²−y² − (dxz + dyz)/2 − dz² is +0.07, with z along the axis of Vzz. These counts move charge from anions to cations, so they compare only between sites with like neighbours, and to about 0.03 electron. A positive imbalance makes Vzz more positive, but uneven p orbitals, which aren't counted, often outweigh it.", "The gradient at Au is less sure than the known error says. Those of linear gold(I) were 11 to 38% too small, and those of square-planar gold(III) up to 1.9 mm/s off, most of all where the measured one is near zero.", "At Ba, Cu and Ga, a coarser mesh of k-points may change the gradient by up to a quarter, or by 0.04 × 10²¹ V/m² where it is small."]}, "run_times": {"this_property": ["r²SCAN single point with electric field gradients (10 atoms, 12×12×12 k-mesh): 2.3 min on 4 vCPUs (Intel Xeon).", "r²SCAN single point with electric field gradients on a coarser k-mesh as a check (10 atoms, 1,024 k-points): 1.8 min on 4 vCPUs (Intel Xeon).", "r²SCAN single point (10 atoms, 7×7×7 k-mesh): 32 s on 4 vCPUs (AMD EPYC).", "Together these used 19 vCPU-minutes."]}}